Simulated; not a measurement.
{"formula": "NaMgF3", "space_group": "Cmcm", "property": "Seebeck coefficient against doping and temperature", "of": {"carriers": "holes"}, "method": {"name": "Boltzmann equation at a constant relaxation time, on HSE06's bands with spin–orbit coupling, as our own script fitted them to its levels and r²SCAN's", "program": "The DFT code and BoltzTraP2 26.3.1", "known_error": "In our only tests with gaps over 1 eV in r²SCAN, on three oxides and TiCoSb, whose gaps reach 2.2 eV, it fell short of all 14 measured coefficients, typically by a third."}, "notes": ["BoltzTraP2 interpolated the bands from 194 k-points that symmetry leaves distinct, and misses further points near the edges by about 1 meV.", "Each mass is that of one parabolic band with as many holes and the same conductivity or Seebeck coefficient.", "The values without an axis are for grains of all orientations side by side.", "While one sign of carrier conducts, the coefficient depends on how the relaxation time changes with energy, and not on its length. The second set of values has scattering in proportion to the density of states, which in doped crystals missed measurements by more, nearly always falling short, and sometimes had the wrong sign.", "Doping only moves the Fermi level in the static crystal's bands, which is crude at 10²¹ per cm³. Phonon drag and polarons are left out, and whether the crystal can be so doped or so heated isn't calculated.", "The remaining notes are on the crystal's structure and ground state.", "A real form can lie above another if it is made at high pressure or temperature. DFT can also misrank two forms, as r²SCAN puts rutile above anatase, and hcp Co above bcc.", "The gap of a halide in r²SCAN is typically 25 to 35% too narrow, by our tests."], "caution": "Some of these results are doubtful; see the notes after them.", "values": {"net_doping_per_cm3": [1e+18, 1e+19, 1e+20, 1e+21], "seebeck_coefficient_microvolt_per_K": {"300 K": [760, 563, 371, 214], "600 K": [889, 690, 493, 299], "900 K": [929, 730, 532, 335]}, "seebeck_coefficient_with_scattering_by_density_of_states_microvolt_per_K": {"300 K": [619, 421, 228, 72], "600 K": [773, 575, 378, 193], "900 K": [854, 656, 458, 266]}, "seebeck_coefficient_by_axis_microvolt_per_K": {"a": {"300 K": [787, 589, 394, 220], "600 K": [892, 694, 496, 301], "900 K": [940, 742, 544, 347]}, "b": {"300 K": [722, 524, 332, 178], "600 K": [868, 670, 472, 282], "900 K": [925, 727, 529, 333]}, "c": {"300 K": [758, 560, 369, 216], "600 K": [890, 692, 494, 300], "900 K": [925, 726, 528, 330]}}, "conductivity_over_relaxation_time_1e18_per_ohm_m_s": {"300 K": [0.006, 0.059, 0.58, 5.0], "600 K": [0.0039, 0.039, 0.38, 3.7], "900 K": [0.003, 0.03, 0.3, 2.9]}, "conductivity_over_relaxation_time_by_axis_1e18_per_ohm_m_s": {"a": {"300 K": [0.004, 0.04, 0.4, 3.8], "600 K": [0.0028, 0.028, 0.28, 2.8], "900 K": [0.0023, 0.023, 0.23, 2.2]}, "b": {"300 K": [0.0019, 0.019, 0.18, 1.4], "600 K": [0.00096, 0.0095, 0.095, 0.89], "900 K": [0.0007, 0.007, 0.069, 0.67]}, "c": {"300 K": [0.012, 0.12, 1.2, 9.9], "600 K": [0.0078, 0.078, 0.77, 7.5], "900 K": [0.006, 0.06, 0.6, 5.8]}}, "fermi_level_below_the_valence_band_top_eV": {"300 K": [-0.15, -0.09, -0.03, 0.04], "600 K": [-0.39, -0.27, -0.15, -0.03], "900 K": [-0.66, -0.48, -0.3, -0.12]}, "conductivity_mass_in_electron_masses": {"300 K": [4.7, 4.7, 4.9, 5.6], "600 K": [7.3, 7.3, 7.3, 7.6], "900 K": [9.5, 9.5, 9.5, 9.7]}, "seebeck_mass_in_electron_masses": {"300 K": [7.9, 8.0, 8.3, 11], "600 K": [11, 11, 11, 11], "900 K": [9.7, 9.7, 9.7, 9.6]}, "highest_power_factor_over_relaxation_time_1e10_W_per_m_K2_s": {"300 K": 23, "600 K": 33, "900 K": 33}, "doping_at_that_power_factor_per_cm3": {"300 K": 1e+21, "600 K": 1e+21, "900 K": 1e+21}, "seebeck_coefficient_at_that_power_factor_microvolt_per_K": {"300 K": 214, "600 K": 299, "900 K": 335}, "gap_of_these_bands_eV": 9.25}, "structure": {"cell": {"a": 2.987, "b": 9.963, "c": 7.326}, "sites": [["Na", "4c", 0, 0.2561, 0.25], ["Mg", "4a", 0, 0, 0], ["F", "4c", 0, 0.9282, 0.25], ["F", "8f", 0, 0.3728, 0.5578]], "relaxed_in": "r²SCAN", "starting_structure": "a calculated one from the Materials Project"}, "ground_state": {"method": "r²SCAN", "program": "dft", "energy_above_hull_meV_per_atom": 28, "magnetic_order": "none"}, "notes_on_the_results": {"notes": ["The bands are r²SCAN's, corrected by a fit to HSE06's own levels at 56 k-points. Near the edges the fit misses a point that is left out of it by about 3 meV, on average.", "The bands have a gap of 9.25 eV, against a gap of 7.91 eV in r²SCAN with spin–orbit coupling.", "Within 0.3 eV of their top, the valence bands have maxima at Γ (one valley), at a point near k = (0.42, 0.07, 0.4) (one valley, 0.09 eV lower), at a point near k = (0.33, 0, 0.5) (2 valleys, 0.10 eV lower), at Γ (one valley, 0.13 eV lower) and further off at other points. Here k is in the reciprocal axes of the conventional cell. Valleys with a barrier of under 15 meV between them count as one.", "The highest power factor is sought among the dopings of 10¹⁷ to 10²¹ per cm³ that give the coefficient the carriers' own sign, and leave the Fermi level within 0.5 eV of the gap. At 300, 600 and 900 K it is still rising at one of those limits.", "The remaining notes are on the crystal's structure and ground state.", "The crystal lies 28 meV per atom above another structure of this formula, a measured one (COD 9010943) in space group Pnma."]}, "run_times": {"this_property": ["r²SCAN+SOC single point with band energies, 4 runs (10 atoms, 96 k-points): from 10 s (bands at 17 k-points) to 20 s (bands at 109 k-points) on 16 vCPUs (Intel Xeon), summing to 57 s.", "r²SCAN+SOC single point with band energies, 2 runs (10 atoms, 96 k-points, bands at 4 k-points): 19 to 21 s each on 4 vCPUs (Intel Xeon).", "Gaussian-process model of a hybrid's correction to the bands, 3 runs: 1 to 3 s each on 4 vCPUs (AMD EPYC), summing to 5 s.", "HSE06+SOC single point with band energies, 2 runs (10 atoms, 48 k-points, light settings): 53 s (bands at 17 k-points) and 73 s (bands at 22 k-points) on 16 vCPUs (Intel Xeon).", "BoltzTraP2, band interpolation and Boltzmann transport (10 atoms, 14 bands, 194 irreducible k-points): 10 s on 4 vCPUs (AMD EPYC).", "BoltzTraP2, band interpolation and search for valleys (10 atoms, 14 bands, 194 irreducible k-points): 6 s on 4 vCPUs (AMD EPYC).", "Together these used 53 vCPU-minutes."]}}